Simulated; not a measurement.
{"formula": "FeCr2O4", "space_group": "Fd-3m", "property": "relaxed structure and ground state", "method": {"name": "r²SCANh", "program": "dft", "in_general": "The crystal is relaxed with density functional theory in a plane-wave PAW code, using r²SCANh, a hybrid of r²SCAN with a tenth of exact exchange, with spin. DFT starts from a learned potential's guess (PET-MAD or PET-OMat) where that lies near the starting structure, and from the starting structure too where the guess goes far. A few collinear magnetic orders are tried wherever a moment survives, and the relaxation keeps the starting symmetry unless such an order lowers it. All this is at 0 K, for perfectly ordered crystals, without zero-point energy, spin–orbit coupling, a Hubbard U or long-range dispersion forces. Here r²SCAN relaxes each crystal first and searches its magnetic orders. r²SCANh then relaxes it again on a coarser k-mesh, and its energy is corrected to the usual mesh by the change that r²SCAN shows between the two. That leaves an error of about 2 meV per atom in an insulator, and up to 20 in a metal. Where both functionals give a crystal no moments and a gap of over 0.15 eV, and r²SCAN shows that the coarser mesh displaces its structure, that is corrected in the same way."}, "values": {"volume_Å3_per_atom": 10.41, "density_g_per_cm3": 5.1, "formation_energy_eV_per_atom": -2.275, "band_gap_eV": 2.22, "least_direct_gap_eV": 2.24, "magnetic_order": "antiferromagnetic", "net_spin_moment_μB_per_formula_unit": 0.0, "largest_atomic_spin_moment_μB": 3.3}, "structure": {"origin_choice": 2, "cell": {"a": 8.353}, "sites": [["Fe", "8a", 0.125, 0.125, 0.125], ["Cr", "16d", 0.5, 0.5, 0.5], ["O", "32e", 0.2623, 0.2623, 0.2623]], "relaxed_in": "r²SCANh", "starting_structure": "a measured one from the Crystallography Open Database", "before_relaxation": {"space_group": "Fd-3m", "origin_choice": 2, "cell": {"a": 8.376}, "sites": [["Fe", "8a", 0.125, 0.125, 0.125], ["Cr", "16d", 0.5, 0.5, 0.5], ["O", "32e", 0.2627, 0.2627, 0.2627]]}}, "measured": ["Measured at an unlisted temperature: a = 8.376 Å (Lenaz et al., Physics and Chemistry of Minerals, 2004; COD 9007325). The relaxed volume is 0.8% smaller. In the measured cell, the relaxed fractional coordinates put every atom within 0.01 Å of its measured place."], "notes_on_the_results": {"notes": ["Relaxed FeCr₂O₄: space group Fd-3m, 14 atoms in the primitive cell, 10.41 Å³ per atom, 5.10 g/cm³", "Neighbours: Fe has 4 O at 1.99 Å [FeO₄ tetrahedron]. Cr has 6 O at 1.99 Å [CrO₆ octahedron, angles 84 to 96°]. O has 1 Fe at 1.99 Å and 3 Cr at 1.99 Å. The shortest Cr–Cr distance is 2.95 Å, Fe–Cr 3.46 Å and Fe–Fe 3.62 Å.", "Formation energy: −2.275 eV per atom, from ferromagnetic bcc Fe (space group Im-3m), antiferromagnetic bcc Cr (space group Im-3m) and O₂ molecules.", "Magnetism: undecided, since the states that were compared may fill their orbitals differently. The results here are for the one that ends lowest, which is antiferromagnetic, with no net moment. That doubt is from r²SCAN's search. Spins are opposed in 7/12 of the Cr–Cr pairs at 2.95 Å and in 5/8 of the Cr–Fe pairs at 3.46 Å. The moments within atomic spheres, whose radii are about 0.4 of each atom's shortest bond and so grow with it, are Fe ±3.30, Cr ±2.44, O ±0.04 μB. r²SCAN searched the magnetic orders from 21 collinear starts, and its best with opposed spins was then relaxed in r²SCANh, as were parallel spins. In r²SCANh it lies 44 meV per Fe or Cr atom below them.", "This state strains the crystal by up to 0.9% and shifts atoms by up to 0.03 Å, which is averaged out in the structure above.", "r²SCAN had relaxed the crystal to 10.40 Å³ per atom.", "Band gap (r²SCANh): 2.22 eV, indirect. The least direct gap is 2.24 eV. That is in the zone of the magnetic cell, which is twice as large as the crystal's primitive cell and folds its bands. On this structure r²SCAN's gap is 0.66 eV, and its least direct gap is 0.69 eV."]}, "run_times": {"this_calculation": ["r²SCAN single point, 23 runs: from 4 s (14 atoms, 5×5×5 k-mesh, light settings) to 82 s (14 atoms, 5×5×5 k-mesh, spin-polarised, light settings) on 4 vCPUs, summing to 13 min.", "r²SCAN single point, 10 runs (28 atoms, spin-polarised): from 16 s (64 k-points, light settings) to 3.2 min (168 k-points) on 16 vCPUs, summing to 11 min.", "r²SCAN relaxation, 7 runs (spin-polarised): from 28 s (14 atoms, 245 k-points, 2 steps) to 13 min (28 atoms, 160 k-points, 14 steps) on 16 vCPUs, summing to 35 min.", "r²SCANh single point, 5 runs (spin-polarised): from 76 s (14 atoms, 4×4×4 k-mesh) to 56 min (28 atoms, 32 k-points) on 16 vCPUs, summing to 70 min.", "PBEsol+U single point, 4 runs (spin-polarised): from 7 s (14 atoms, 16 k-points) to 67 s (28 atoms, 15 k-points) on 4 vCPUs (Intel Xeon), summing to 2.3 min.", "PBEsol+U search for the lowest filling of the orbitals, 2 runs (spin-polarised, light settings): 63 s (14 atoms, 16 k-points) and 4.5 min (28 atoms, 15 k-points) on 4 vCPUs (Intel Xeon).", "r²SCANh relaxation, 2 runs (spin-polarised): 2.0 min (14 atoms, 4×4×4 k-mesh, 4 steps) and 1.9 h (28 atoms, 32 k-points, 8 steps) on 16 vCPUs.", "r²SCAN single point with band energies, 2 runs (28 atoms, 168 k-points, spin-polarised): 2.9 min (bands at 60 k-points) and 11 min (bands at 276 k-points) on 16 vCPUs.", "r²SCANh single point with band energies (28 atoms, 24 k-points, bands at 6 k-points, spin-polarised): 7.0 min on 16 vCPUs (AMD EPYC).", "Together these used 69 vCPU-hours."]}}